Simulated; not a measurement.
{"formula": "MgNiCo5O12", "space_group": "P1", "property": "effective masses", "method": {"name": "r²SCAN+U+rVV10 without spin–orbit coupling or phonons, as the bare bands' conductivity masses, averaged over each edge's carriers at 300 K", "program": "The DFT code and BoltzTraP2 26.3.1"}, "notes": ["A carrier's mass is the harmonic mean over directions.", "The distance to the next band is the least at one k-point, among the states within 0.1 eV of the edge.", "The moments are held in their order, which a real crystal may have lost at 300 K. Another order, even of nearly the same energy, can halve or double a heavy mass.", "Values are capped at 50 mₑ. A heavier mass is only rough, and the interpolation's noise can make it far too light.", "The calculated cell is nearly 6 copies of a smaller one. That folds the bands, so the next band can be the same one, brought from another wavevector.", "These masses can depend strongly on the U, and with the same U two codes differed by a quarter in one of our tests. Real carriers in such a crystal may hop as small polarons, which are left out.", "The remaining notes are on the crystal's structure and ground state.", "In our tests on oxides, the gap in r²SCAN with a U missed measured ones by 0.5 eV on average, and was about as often too wide as too narrow.", "r²SCAN+U+rVV10 can choose the wrong magnetic order, or give one to a crystal that really has none."], "caution": "Some of these results are doubtful; see the notes after them.", "values": {"electron_mass_mₑ": 13, "electron_masses_by_direction_mₑ": {"at 9° from b": 7.7, "at 13° from the normal to the bc plane": 10, "normal to the ab plane": "over 50"}, "electron_mass_within_layers_mₑ": 8.7, "electron_density_of_states_mass_mₑ": 9.4, "effective_density_of_conduction_states_at_300_K_per_cm3": 7.2e+20, "distance_to_the_next_conduction_band_of_its_spin_eV": 0.09, "hole_mass_mₑ": 6.2, "hole_masses_by_direction_mₑ": {"at 7° from b": 3.5, "at 12° from the normal to the bc plane": 5.5, "normal to the ab plane": "over 50"}, "hole_mass_within_layers_mₑ": 4.3, "hole_density_of_states_mass_mₑ": 6.1, "effective_density_of_valence_states_at_300_K_per_cm3": 3.8e+20, "distance_to_the_next_valence_band_of_its_spin_eV": 0.0}, "structure": {"cell": {"a": 4.824, "b": 4.824, "c": 9.338, "alpha": 85.01, "beta": 80.09, "gamma": 59.95}, "sites": [["Mg", "1a", -0.0838, 0.165, -0.0031], ["Ni", "1a", 0.3397, 0.1619, 0.7364], ["Co", "1a", 0.1618, 0.4978, 0.2587], ["Co", "1a", 0.4953, 0.8309, 0.2604], ["Co", "1a", 0.6708, 0.4965, 0.735], ["Co", "1a", 0.8223, 0.1647, 0.2784], ["Co", "1a", 1.0064, 0.8262, 0.732], ["O", "1a", 0.1818, 0.1623, 0.1551], ["O", "1a", 0.1369, 0.8237, 0.3643], ["O", "1a", 0.2898, 0.8403, 0.8449], ["O", "1a", 0.3688, 0.4935, 0.6342], ["O", "1a", 0.4523, 0.1605, 0.3645], ["O", "1a", 0.5479, 0.4833, 0.1543], ["O", "1a", 0.7046, 0.8327, 0.6341], ["O", "1a", 0.645, 0.1574, 0.844], ["O", "1a", 0.7909, 0.5087, 0.3656], ["O", "1a", 0.8605, 0.8488, 0.155], ["O", "1a", 1.0442, 0.1593, 0.6341], ["O", "1a", 0.9726, 0.4851, 0.8447]], "relaxed_in": "r²SCAN+U+rVV10 (U = 2.4 eV on Ni and 2.3 eV on Co)", "starting_structure": "a calculated one from the Materials Project"}, "ground_state": {"method": "r²SCAN+U+rVV10", "program": "dft", "energy_above_hull_meV_per_atom": 139, "magnetic_order": "antiferromagnetic"}, "notes_on_the_results": {"notes": ["Electrons: 7.68 mₑ at 9° from b, 10.0 at 13° from the normal to the bc plane and 290 normal to the ab plane, with a harmonic mean of 12.9. Within the layers the mass runs from 7.68 mₑ at 9° from b to 10.0 at 12° from the normal to the bc plane, with a harmonic mean of 8.70. Their density-of-states mass, with all bands and valleys, is 9.38 mₑ. At the edge's own wavevector, the next band of its spin lies 0.16 eV higher. Among the states within 0.1 eV of the edge, that vertical distance falls to about 0.09 eV.", "Holes: 3.50 mₑ at 7° from b, 5.50 at 12° from the normal to the bc plane and 69 normal to the ab plane, with a harmonic mean of 6.22. Within the layers the mass runs from 3.50 mₑ at 7° from b to 5.50 at 11° from the normal to the bc plane, with a harmonic mean of 4.28. Their density-of-states mass, with all bands and valleys, is 6.08 mₑ. At the edge's own wavevector, the next band of its spin lies 0.06 eV lower. Among the states within 0.1 eV of the edge, that vertical distance falls to zero.", "The gap of these bands, 1.40 eV, is well under HSE06's, 2.41, but HSE06 can overstate the gaps of such compounds, so either may be the nearer.", "The remaining notes are on the crystal's structure and ground state.", "The crystal's relaxation moved far from the starting structure.", "The crystal's structure is within 0.1 Å of space group Cm."], "on_the_method": {"known_error": "We have no test on magnets or on bands as narrow as its electrons' and holes', whose masses depend strongly on the functional and the U, and whose real carriers often hop as small polarons."}}, "run_times": {"this_property": ["r²SCAN+U+rVV10 single point with band energies, 8 runs (38 atoms, 112 k-points, spin-polarised): from 2.0 min (bands at 74 k-points) to 4.5 min (bands at 151 k-points) on 16 vCPUs, summing to 24 min.", "BoltzTraP2, band interpolation and Boltzmann transport (38 atoms, 28 bands, 413 irreducible k-points): 11 s on 4 vCPUs (AMD EPYC).", "Together these used 6.3 vCPU-hours."]}}